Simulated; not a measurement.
{"material": "amorphous Si₆₉Al₂₅B₆ oxide", "family": "silicate glasses and oxynitrides", "design": {"base": "Si", "second": "Al", "second_percent": 25, "third": "B", "third_percent": 6, "fourth": null, "fourth_percent": 0, "nitrogen": 0}, "nominal_atomic_percent": {"Al": 8.79, "B": 2.11, "O": 64.85, "Si": 24.25}, "method": "One cell of this glass, which learned potentials quenched from the melt and DFT then relaxed. One cell's values scatter about the glass's. Springs kept the hot anions from pairing. So fast a quench leaves more disorder than a real glass has, and the composition may really crystallise or unmix. VASP then calculated the cells in r²SCAN+rVV10 at one k-point, without spin. A cell counts as relaxed if no force is over 0.15 eV/Å. A learned potential proposes how the ions follow a strain or a field, and directions in which it slides are pinned. That can leave one cell's modulus a fifth too high. The moduli are Voigt's averages, an upper bound. Neighbours are counted within 1.32 times the cation's usual distance to its three nearest anions, and their means are over the cations. The mean bond length averages each kind of bond's median. The formation energy is from the elements' crystals and molecules, whose runs had their own cutoff and k-meshes, with no correction. The electrons' responses are plain r²SCAN's. The spectrum is of independent electrons on a finer mesh, with the empty bands raised by HSE06's shift. Tauc's line is fitted where α is 30,000 to 200,000 per cm, and no gap is given where it ends well below the cells' lowest transitions. The index is at 633 nm, from ε∞ in a finite field, with that spectrum's dispersion.", "check_against_measurements": {"summary": "Against measurements on dense films and bulk glasses of oxides and oxynitrides, this method's mean error, and its root-mean-square error in a change, were: density 1% low and 5% (45 cases); Young's modulus 18% low and 21% (29 cases); index 1% high and 3% (34 cases); dielectric constant κ 3% low and 37% (76 cases); Tauc gap 13% low and 23% (31 cases, and 1 with no value). Over amorphous materials of all sorts, they were 1% high and 2% for 50 bond lengths, and 1% high and 13% for 53 coordination numbers. No formation energy or thermal conductivity was compared.", "properties": {"density": {"bar": "met", "least_change_taken_as_resolved": "12%"}, "Young's modulus": {"bar": "missed, with an error in a change of 21% (23% among films), against a bar of 11% and 64% for predicting no change", "least_change_taken_as_resolved": "26%"}, "refractive index": {"bar": "missed, with an error in a change of 4.1% among films, against a bar of 3.5% and 19% for predicting no change", "least_change_taken_as_resolved": "7%"}, "dielectric constant κ": {"bar": "missed, with an error in a change of 37% (45% among films), against a bar of 15% and 90% for predicting no change", "least_change_taken_as_resolved": "57%"}, "Tauc gap": {"bar": "missed, with an error in a change of 23%, against a bar of 9% and 39% for predicting no change", "least_change_taken_as_resolved": "26%"}, "mean bond length": {"bar": "missed, with an error in a change of 2.7% among films, against a bar of 2% and 22% for predicting no change", "least_change_taken_as_resolved": "4%"}, "mean coordination number": {"bar": "missed, with an error in a change of 13% (15% among films), against a bar of 10% and 69% for predicting no change", "least_change_taken_as_resolved": "17%"}}}, "atoms_in_the_cell": {"Al": 9, "B": 3, "O": 66, "Si": 24}, "density_g_per_cm3": 2.309, "youngs_modulus_gpa": 77.039, "mean_coordination": 4.0, "mean_bond_length_angstrom": 1.653, "formation_energy_ev_per_atom": -2.955, "static_dielectric_constant": 4.388, "refractive_index": 1.493, "tauc_gap_ev": 6.952, "bulk_modulus_gpa": 49.13, "shear_modulus_gpa": 31.098, "electronic_dielectric_constant": 2.204, "hse06_gap_between_levels_at_gamma_ev": 6.421, "failures": [], "structure_from_the_learned_potential": {"cubic_cell_side_angstrom": 11.314, "positions_angstrom": {"Al": [[10.138, 7.18, 2.003], [3.914, 9.316, 6.492], [2.219, 7.835, 8.967], [2.913, 0.4, 1.847], [10.865, 10.091, 5.336], [3.952, 0.849, 4.487], [0.301, 9.074, 10.656], [1.989, 3.548, 5.085], [9.124, 1.004, 10.177]], "B": [[6.658, 10.13, 7.361], [4.323, 5.087, 6.261], [9.087, 9.776, 10.782]], "O": [[4.116, 4.375, 2.403], [1.406, 3.904, 3.513], [10.011, 4.716, 7.595], [3.148, 1.956, 9.671], [0.428, 8.227, 8.9], [3.67, 6.574, 3.448], [3.573, 10.801, 3.323], [3.768, 1.74, 2.846], [0.229, 8.833, 6.311], [4.215, 2.585, 0.546], [8.705, 2.942, 1.877], [9.618, 7.32, 7.212], [4.786, 1.34, 7.726], [2.445, 6.271, 9.631], [6.772, 4.184, 9.171], [10.428, 1.795, 11.18], [7.729, 1.989, 10.212], [2.579, 1.802, 5.249], [8.676, 7.66, 2.823], [6.175, 2.83, 2.507], [4.805, 6.34, 5.877], [4.997, 4.547, 7.323], [2.113, 3.99, 10.954], [3.898, 10.735, 9.275], [4.188, 8.614, 4.753], [7.792, 9.657, 7.945], [9.432, 6.376, 0.65], [1.862, 5.663, 1.686], [8.493, 10.854, 11.05], [7.056, 0.24, 7.054], [4.141, 6.548, 0.854], [3.357, 4.468, 5.606], [7.575, 5.481, 7.117], [9.453, 0.441, 8.561], [0.053, 8.518, 1.282], [3.645, 10.877, 0.547], [6.586, 7.409, 1.208], [0.02, 5.644, 10.401], [1.249, 10.884, 1.909], [2.216, 9.014, 10.429], [2.138, 0.754, 7.748], [11.03, 6.069, 2.994], [4.609, 8.779, 2.158], [6.278, 7.178, 3.833], [2.057, 8.721, 3.049], [1.832, 1.533, 0.674], [11.131, 3.931, 1.445], [6.859, 2.847, 6.864], [5.542, 9.61, 6.976], [0.615, 0.126, 5.569], [9.794, 8.782, 10.503], [1.135, 4.172, 8.591], [6.814, 4.066, 0.382], [7.445, 5.236, 2.625], [5.471, 1.257, 5.176], [3.281, 10.854, 5.826], [10.919, 9.609, 3.647], [0.641, 3.765, 6.107], [0.132, 10.822, 10.977], [3.043, 8.421, 7.61], [9.375, 10.669, 6.035], [8.867, 6.271, 9.391], [4.809, 8.746, 10.862], [10.859, 1.334, 2.081], [0.717, 6.321, 7.149], [9.151, 4.088, 10.598]], "Si": [[3.567, 9.181, 3.291], [7.317, 6.877, 2.592], [10.191, 2.644, 1.34], [11.196, 7.717, 7.363], [2.803, 2.571, 11.078], [3.637, 9.874, 10.635], [5.076, 7.863, 0.888], [9.724, 5.624, 10.613], [8.709, 10.955, 7.421], [1.453, 5.055, 9.906], [0.688, 9.425, 2.518], [0.663, 4.881, 2.499], [3.519, 0.848, 8.598], [7.332, 3.813, 1.888], [1.987, 0.533, 6.165], [0.303, 4.721, 7.309], [8.974, 5.952, 7.808], [6.562, 4.294, 7.592], [4.825, 7.043, 4.462], [4.626, 2.909, 2.077], [7.609, 3.564, 10.381], [5.991, 1.506, 6.659], [3.404, 5.769, 2.058], [0.338, 0.648, 0.791]]}}, "structure_relaxed_by_dft": {"cubic_cell_side_angstrom": 11.297, "positions_angstrom": {"Al": [[10.133, 7.17, 2.014], [3.913, 9.304, 6.474], [2.231, 7.82, 8.95], [2.909, 0.401, 1.842], [10.841, 10.084, 5.317], [3.944, 0.847, 4.473], [0.317, 9.049, 10.641], [1.983, 3.531, 5.073], [9.11, 0.994, 10.174]], "B": [[6.653, 10.11, 7.353], [4.302, 5.075, 6.263], [9.083, 9.729, 10.762]], "O": [[4.107, 4.375, 2.399], [1.426, 3.895, 3.495], [9.982, 4.726, 7.581], [3.142, 1.956, 9.648], [0.444, 8.217, 8.877], [3.656, 6.574, 3.44], [3.569, 10.787, 3.314], [3.754, 1.74, 2.84], [0.227, 8.832, 6.293], [4.21, 2.585, 0.541], [8.689, 2.928, 1.895], [9.599, 7.329, 7.213], [4.777, 1.344, 7.703], [2.443, 6.256, 9.612], [6.764, 4.161, 9.165], [10.413, 1.783, 11.182], [7.711, 1.97, 10.236], [2.579, 1.801, 5.24], [8.676, 7.657, 2.835], [6.159, 2.828, 2.52], [4.786, 6.327, 5.87], [4.974, 4.55, 7.338], [2.088, 3.979, 10.937], [3.896, 10.717, 9.25], [4.189, 8.605, 4.746], [7.793, 9.65, 7.941], [9.425, 6.355, 0.67], [1.852, 5.668, 1.667], [8.499, 10.815, 11.025], [7.052, 0.254, 7.045], [4.145, 6.54, 0.848], [3.343, 4.445, 5.606], [7.542, 5.495, 7.112], [9.441, 0.452, 8.551], [0.061, 8.491, 1.279], [3.641, 10.865, 0.542], [6.597, 7.398, 1.206], [0.01, 5.642, 10.369], [1.25, 10.862, 1.904], [2.227, 8.992, 10.416], [2.125, 0.742, 7.733], [11.024, 6.068, 3.014], [4.607, 8.766, 2.146], [6.264, 7.171, 3.827], [2.055, 8.706, 3.052], [1.83, 1.528, 0.671], [11.111, 3.925, 1.454], [6.845, 2.859, 6.847], [5.536, 9.601, 6.962], [0.61, 0.133, 5.533], [9.8, 8.742, 10.481], [1.122, 4.16, 8.565], [6.807, 4.069, 0.399], [7.443, 5.228, 2.647], [5.469, 1.254, 5.154], [3.274, 10.837, 5.808], [10.892, 9.59, 3.635], [0.62, 3.75, 6.079], [0.127, 10.797, 10.959], [3.041, 8.406, 7.589], [9.357, 10.669, 6.016], [8.833, 6.264, 9.387], [4.827, 8.738, 10.835], [10.85, 1.323, 2.099], [0.708, 6.309, 7.12], [9.14, 4.074, 10.585]], "Si": [[3.569, 9.167, 3.281], [7.318, 6.869, 2.598], [10.176, 2.634, 1.363], [11.183, 7.711, 7.345], [2.795, 2.569, 11.056], [3.647, 9.862, 10.617], [5.088, 7.851, 0.879], [9.7, 5.615, 10.603], [8.695, 10.96, 7.403], [1.443, 5.045, 9.883], [0.689, 9.407, 2.515], [0.665, 4.879, 2.498], [3.513, 0.848, 8.577], [7.321, 3.808, 1.907], [1.978, 0.533, 6.147], [0.289, 4.711, 7.282], [8.945, 5.963, 7.8], [6.543, 4.297, 7.59], [4.812, 7.034, 4.456], [4.613, 2.909, 2.074], [7.595, 3.549, 10.382], [5.985, 1.511, 6.637], [3.394, 5.768, 2.048], [0.338, 0.646, 0.79]]}}, "run_times": ["melt and quench on the learned potential PET-MAD-S 1.6 (with VASP's single points, to correct its pressure), 6 runs (97 to 102 atoms): 5,555 to 7,754 s each on 4 vCPUs (AMD EPYC).", "r²SCAN+rVV10 relaxation in VASP, 6 runs (97 to 102 atoms): 246 to 356 s each on 16 vCPUs (AMD EPYC, Intel Xeon).", "r²SCAN response to a field in VASP, 4 runs (97 to 102 atoms): 981 to 1,810 s each on 16 vCPUs (AMD EPYC, Intel Xeon).", "r²SCAN+rVV10 force constants in VASP, 4 runs (97 to 102 atoms): 355 to 779 s each on 16 vCPUs (AMD EPYC, Intel Xeon).", "r²SCAN+rVV10 elastic constants in VASP, 6 runs (97 to 102 atoms): 605 to 1,428 s each on 16 vCPUs (AMD EPYC, Intel Xeon).", "HSE06 levels in VASP, 4 runs (97 to 102 atoms): 80 to 209 s each on 16 vCPUs (AMD EPYC, Intel Xeon).", "r²SCAN optical spectrum in VASP, 4 runs (97 to 102 atoms): 375 to 2,052 s each on 16 vCPUs (AMD EPYC, Intel Xeon).", "r²SCAN response to a field in VASP (again, by damped steps, as the Born charges had missed their sum rule), 3 runs (97 to 102 atoms): 953 to 3,114 s each on 16 vCPUs (AMD EPYC, Intel Xeon)."]}